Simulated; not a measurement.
{"formula": "La3BiSe6", "space_group": "Cmc2_1", "property": "spin–orbit splittings at the band edges", "method": {"name": "r²SCAN with spin–orbit coupling", "program": "dft", "known_error": "In our tests on 11 semiconductors with no atom heavier than tellurium, r²SCAN's split-off energies were typically 5% under the measured ones (in Carrier and Wei, arXiv:cond-mat/0403409), while its gaps are usually too narrow, and its spin splittings have had only one test against measurement (Sakano et al., arXiv:1205.3005)."}, "notes": ["The bands, and so the gap, were made self-consistent with spin–orbit coupling, with no atom moved.", "Coordinates of k are in the reciprocal axes of the conventional cell.", "The remaining notes are on the crystal's structure and ground state.", "Without spin–orbit coupling, the gap in r²SCAN+rVV10 of a compound of Pb, Bi or Po can be far wider than the real one, as it is in PbTe and Bi₂Te₃.", "With spin–orbit coupling a gap in r²SCAN+rVV10 is usually too narrow, so it needn't be nearer the real one than the gap without."], "caution": "The crystal's structure or ground state is in some doubt; see the notes after the results.", "values": {"r²SCAN_gap_without_the_coupling_eV": 1.65, "r²SCAN_gap_with_the_coupling_eV": 1.35, "valence_top_at": "Γ", "conduction_bottom_at": "near k = (0, 0.79, 0)", "valence_spin_splitting_meV": 0, "valence_spin_splitting_coefficient_α_eV_Å": 0.13, "conduction_spin_splitting_meV": 120, "conduction_spin_splitting_coefficient_α_eV_Å": 0.72}, "structure": {"cell": {"a": 11.533, "b": 14.451, "c": 7.329}, "sites": [["La", "4a", 0, 0.0972, 0], ["La", "8b", 0.185, 0.3992, 0.0965], ["Bi", "4a", 0, 0.324, 0.6147], ["Se", "4a", 0, 0.2675, 0.2442], ["Se", "4a", 0, 0.4919, 0.855], ["Se", "8b", 0.1645, 0.0303, 0.2957], ["Se", "8b", 0.1686, 0.2369, 0.8104]], "relaxed_in": "r²SCAN+rVV10", "starting_structure": "a calculated one from the Alexandria database"}, "ground_state": {"method": "r²SCAN+rVV10", "program": "dft", "energy_above_hull_meV_per_atom": 58, "magnetic_order": "none"}, "notes_on_the_results": {"notes": ["Without the coupling, neither edge is a threefold level that lies clear of the other bands, so no split-off energy is given.", "Spins at the valence edge: the band's two branches lie within 1 meV of each other. Near Γ they part by 2αk, with a linear coefficient α of 0.13 eV Å along [1 0 0] and next to nothing across it. The spins keep mostly to one axis, along [0 1 0]. Their component along it makes up 96% of their squared length, with each direction of k weighted by its splitting squared. Rashba's pattern makes up 71% of the spins' squared length, with the same weights.", "Spins at the conduction edge: the band's two branches lie 124 meV apart. The edge lies 0.091 Å⁻¹ from the zone-boundary point k = (0, 1, 0), where time reversal makes them meet, and 30 meV lower than the band there. Near that point they part by 2αk, with a linear coefficient α of 0.72 eV Å along [0 1 0] and next to nothing across it. The spins keep mostly to one axis, along [1 0 0]. Their component along it makes up 100% of their squared length, with each direction of k weighted by its splitting squared. Rashba's pattern makes up 45% of the spins' squared length, with the same weights.", "The remaining notes are on the crystal's structure and ground state.", "The ground state's band edges weren't searched for again with spin–orbit coupling, so its gap with that may be too wide."]}, "run_times": {"this_property": ["r²SCAN single point (20 atoms, 16 k-points): 26 s on 4 vCPUs (AMD EPYC).", "r²SCAN single point (20 atoms, 75 k-points): 15 s on 16 vCPUs (AMD EPYC).", "r²SCAN single point with band energies, 2 runs (20 atoms, 16 k-points): 18 s (bands at 32 k-points) and 33 s (bands at 48 k-points) on 16 vCPUs (AMD EPYC).", "r²SCAN+SOC single point with band energies (20 atoms, 16 k-points, with a search for the band edges over many further k-points): 3.8 min on 16 vCPUs (AMD EPYC).", "Together these used 80 vCPU-minutes."]}}